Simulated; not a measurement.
{"formula": "Cd5ZnO6", "space_group": "C2/m", "property": "electronic permittivity and Born charges", "method": {"name": "HSE06 perturbation theory, with the ions held, on the structure from r²SCAN", "program": "dft", "known_error": "In our tests of HSE06 on 19 crystals without moments, the electronic permittivity was typically 2% from the measured one, and at worst 35% too low."}, "notes": ["The structure's stability wasn't tested in HSE06.", "The remaining notes are on the crystal's structure and ground state.", "The gap of an oxide of Zn, Cd, In or tetravalent Sn in r²SCAN is often half the real one."], "caution": "Some of these results are doubtful; see the notes after them.", "structure": {"cell": {"a": 5.679, "b": 9.861, "c": 5.672, "beta": 109.41}, "sites": [["Cd", "2a", 0, 0, 0], ["Cd", "4g", 0, 0.334, 0], ["Cd", "4h", 0, 0.1668, 0.5], ["Zn", "2d", 0, 0.5, 0.5], ["O", "4i", 0.2675, 0, 0.7306], ["O", "8j", 0.2413, 0.3411, 0.7446]], "relaxed_in": "r²SCAN", "starting_structure": "a calculated one from the Alexandria database"}, "values": {"electronic_permittivity": null, "refractive_index": null, "principal_refractive_indices": null, "birefringence": null, "reflectance_below_the_gap": null, "electronic_polarisability_Å3_per_formula_unit": null, "electronic_permittivity_tensor": null, "born_charges_e": null}, "ground_state": {"method": "r²SCAN", "program": "dft", "energy_above_hull_meV_per_atom": 43, "magnetic_order": "none"}, "notes_on_the_results": {"notes": ["The numbers that follow are only as calculated, and are too unsure to count as results. The response to a field didn't converge with the k-points of our usual mesh, and no finer one was run.", "Electronic permittivity ε∞, with the ions held: 5.08 along b, and from 5.05 to 5.08 in the plane of a and c, with a mean of 5.07. Well below the gap and above the vibrations, the mean gives a refractive index of 2.252, and the birefringence is 0.007.", "Born charges in e, as means over directions: Cd1 +2.46, Cd2 +2.45, Cd3 +2.48, Zn +2.52, O1 −2.47, O2 −2.47.", "Where the gap without exact exchange is narrow or closed, as it is here, HSE06's electronic permittivity can be far off."]}, "run_times": {"this_property": ["HSE06 single point (12 atoms, 60 k-points): 56 s on 16 vCPUs (Intel Xeon).", "HSE06 DFPT permittivity and Born charges with their ground state (12 atoms, 60 k-points): 19 min on 16 vCPUs (AMD EPYC).", "Together these used 5.2 vCPU-hours."]}}